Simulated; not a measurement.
{"formula": "CH5MnO4P", "space_group": "Pnma", "property": "band gap", "method": {"name": "HSE06, without phonons or spin–orbit coupling", "program": "dft", "known_error": "We have no test on such salts of divalent manganese, and in our tests on ten ionic halides without moments, to which it gave 4 to 6 eV, HSE06 was 1.1 to 2.6 eV narrower than the measured band gap."}, "notes": ["Excitations within a partly filled d shell can absorb light far below this gap.", "Coordinates of k are in the reciprocal axes of the conventional cell.", "The remaining notes are on the crystal's structure and ground state.", "r²SCAN+rVV10 can choose the wrong magnetic order, or give one to a crystal that really has none."], "structure": {"cell": {"a": 16.972, "b": 5.778, "c": 4.82}, "sites": [["Mn", "4c", 0.2359, 0.25, 0.1777], ["H", "4c", 0.4645, 0.25, 0.0321], ["H", "8d", 0.018, 0.5969, 0.2178], ["H", "8d", 0.1472, 0.116, 0.7302], ["C", "4c", 0.4547, 0.25, 0.8084], ["P", "4c", 0.3513, 0.25, 0.7391], ["O", "4c", 0.1443, 0.25, 0.8525], ["O", "4c", 0.3381, 0.25, 0.4285], ["O", "8d", 0.186, 0.5362, 0.3839]], "relaxed_in": "r²SCAN+rVV10", "starting_structure": "a calculated one from the Materials Project"}, "values": {"band_gap_eV": 5.14, "gap_type": "indirect", "valence_top_at": "zone-boundary point k = (0, 0.5, 0)", "conduction_bottom_at": "Γ", "least_direct_gap_eV": 5.2, "least_direct_gap_at": "Γ"}, "ground_state": {"method": "r²SCAN+rVV10", "program": "dft", "energy_above_hull_meV_per_atom": 40, "band_gap_eV": 3.36, "magnetic_order": "antiferromagnetic"}, "notes_on_the_results": {"notes": ["The remaining notes are on the crystal's structure and ground state.", "The crystal's relaxation began in space group Pna2_1 with 48 atoms in the primitive cell, and ended within 0.03 Å of the higher symmetry of space group Pnma."]}, "run_times": {"this_property": ["HSE06 single point with band energies (48 atoms, 12 k-points, bands at 6 k-points, spin-polarised): 3.3 min on 16 vCPUs (AMD EPYC)."]}}